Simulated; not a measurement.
{"formula": "C10H10N2O3", "space_group": "P-1", "property": "spin–orbit splittings at the band edges", "method": {"name": "r²SCAN with spin–orbit coupling", "program": "dft", "known_error": "In our tests on 11 semiconductors with no atom heavier than tellurium, r²SCAN's split-off energies were typically 5% under the measured ones (in Carrier and Wei, arXiv:cond-mat/0403409), while its gaps are usually too narrow, and its spin splittings have had only one test against measurement (Sakano et al., arXiv:1205.3005)."}, "notes": ["The bands, and so the gap, were made self-consistent with spin–orbit coupling, with no atom moved.", "The crystal has an inversion, which with time reversal keeps every level twofold, so no band's spins are split.", "Coordinates of k are in the reciprocal axes of the conventional cell.", "The remaining notes are on the crystal's structure and ground state.", "In a crystal of molecules, the gap in r²SCAN+rVV10 was typically 35 to 45% narrower than by G₀W₀ in our tests."], "values": {"r²SCAN_gap_without_the_coupling_eV": 2.4, "r²SCAN_gap_with_the_coupling_eV": 2.4, "valence_top_at": "zone-boundary point k = (0, 0.5, 0.5)", "conduction_bottom_at": "zone-boundary point k = (0, 0, 0.5)", "valence_spin_splitting_meV": 0, "valence_spin_splitting_coefficient_α_eV_Å": 0, "conduction_spin_splitting_meV": 0, "conduction_spin_splitting_coefficient_α_eV_Å": 0}, "structure": {"cell": {"a": 7.445, "b": 7.213, "c": 8.632, "alpha": 65.92, "beta": 86.34, "gamma": 83.4}, "sites": [["C", "2i", 0.0099, 0.2261, 0.1986], ["C", "2i", 0.1044, 0.2054, 0.058], ["C", "2i", 0.107, 0.185, 0.3455], ["C", "2i", 0.1622, 0.6896, 0.1033], ["C", "2i", 0.1801, 0.7055, 0.817], ["C", "2i", 0.2483, 0.6454, 0.2712], ["C", "2i", 0.2614, 0.6679, 0.9712], ["C", "2i", 0.2889, 0.1211, 0.3534], ["C", "2i", 0.29, 0.1398, 0.0677], ["C", "2i", 0.3797, 0.0961, 0.215], ["H", "2i", 0.0396, 0.2043, 0.4537], ["H", "2i", 0.0911, 0.2481, 0.8064], ["H", "2i", 0.2109, 0.388, 0.5604], ["H", "2i", 0.2198, 0.6909, 0.5829], ["H", "2i", 0.3602, 0.0927, 0.4674], ["H", "2i", 0.3597, 0.1263, 0.9582], ["H", "2i", 0.3864, 0.312, 0.6619], ["H", "2i", 0.4042, 0.6205, 0.9892], ["H", "2i", 0.404, 0.6064, 0.7133], ["H", "2i", 0.5223, 0.0424, 0.2244], ["O", "2i", 0.1418, 0.6508, 0.3883], ["O", "2i", 0.2694, 0.2691, 0.6516], ["O", "2i", 0.4167, 0.606, 0.277], ["N", "2i", 0.0155, 0.2503, 0.911], ["N", "2i", 0.2765, 0.6788, 0.6915]], "relaxed_in": "r²SCAN+rVV10", "starting_structure": "a measured one from the Crystallography Open Database"}, "ground_state": {"method": "r²SCAN+rVV10", "program": "dft", "energy_above_hull_meV_per_atom": 137, "magnetic_order": "none"}, "notes_on_the_results": {"notes": ["Without the coupling, neither edge is a threefold level that lies clear of the other bands, so no split-off energy is given.", "The remaining notes are on the crystal's structure and ground state.", "Its volume ends 7% smaller than in the measured structure from which it began. The calculation leaves out thermal and zero-point expansion."]}, "run_times": {"this_property": ["r²SCAN single point, 2 runs (50 atoms): 5 s (24 k-points) and 16 s (120 k-points) on 16 vCPUs (AMD EPYC).", "r²SCAN single point with band energies, 2 runs (50 atoms, 24 k-points): 8 s (bands at 29 k-points) and 24 s (bands at 105 k-points) on 16 vCPUs (AMD EPYC).", "r²SCAN+SOC single point with band energies (50 atoms, 24 k-points, with a search for the band edges over many further k-points): 21 s on 16 vCPUs (AMD EPYC).", "Together these used 20 vCPU-minutes."]}}